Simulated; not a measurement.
{"formula": "TiTaZn2", "space_group": "P4mm", "property": "relaxed structure and formation energy", "method": {"name": "r²SCAN", "program": "dft", "known_error": "On alloys and other crystals with few anions or none in our tests, it missed measured formation enthalpies by 0.05 eV per atom and volumes by 1.5% on average. Its competing phases and elements may have used any of our builds. Put on one zero, their energies agreed within 0.13 meV per atom in nine of ten, but about one magnetic run in fifty ended in another state."}, "notes": ["A learned potential took the relaxation's first steps, and DFT finished it. No distortion of lower symmetry was looked for, except any that an order of spins or orbitals brings, so the crystal may be unstable against one.", "The values with spin–orbit coupling rest on a further run, with no atom moved and the spins started along c. All the others leave it out.", "The hull is built from a list of measured and predicted phases of these elements, in the same method. Most of those were relaxed by a learned potential and then loosely by DFT, which in a few left the potential's cell as it was.", "In our tests the cohesive energies of 22 transition metals missed by 0.4 eV per atom on average, and a compound carries its elements' errors in proportion.", "The states at the Fermi level are averaged over about 0.1 eV.", "A label such as Zn1 counts that element's sites, in the structure's order.", "The formation energy is relative to ω-Ti (lower in r²SCAN than its usual form), bcc Ta and hcp Zn.", "Our list of phases has no other structure of this formula, so none was compared.", "r²SCAN can give a metal moments that are too large, or that the real one lacks, and can choose the wrong order."], "caution": "Some of these results are doubtful; see the notes after them.", "values": {"formation_energy_eV_per_atom": -0.107, "energy_above_hull_meV_per_atom": 114, "cohesive_energy_eV_per_atom": 4.0, "band_gap_eV": 0.0, "states_at_fermi_level_per_eV_per_atom": 0.45, "unenhanced_sommerfeld_coefficient_mJ_per_K2_per_mol_of_atoms": 1.07, "density_g_per_cm3": 9.51, "volume_Å3_per_atom": 15.7, "magnetic_order": "ferromagnetic", "kind_of_order_is_decided_in_this_method": false, "net_moment_μB_per_formula_unit": 0.76, "formation_energy_with_spin_orbit_eV_per_atom": -0.105, "band_gap_with_spin_orbit_eV": 0.0, "states_at_fermi_level_with_spin_orbit_per_eV_per_atom": 0.48, "dimensions_of_bonding": 3, "is_polar": true, "nearest_neighbours_Å": {"Zn–Zn": 2.63, "Ti–Zn": 2.8, "Ta–Ta": 2.81}, "neighbours": {"Ti": "4 Zn at 2.80 Å, 4 Ti at 2.81 Å and 4 Ta at 3.01 Å [cuboctahedron]", "Ta": "4 Ta at 2.81 Å, 4 Zn at 2.83 Å and 4 Ti at 3.01 Å [cuboctahedron]", "Zn1": "8 Zn (4 at 2.63 and 4 at 2.81 Å) and 4 Ta at 2.83 Å [cuboctahedron]", "Zn2": "8 Zn (4 at 2.63 and 4 at 2.81 Å) and 4 Ti at 2.80 Å [cuboctahedron]"}, "lowest_mixture_of_other_formulas": [{"formula": "TiZn2", "space_group": "P6_3/mmc", "share_of_atoms": 0.75, "formation_energy_eV_per_atom": -0.29, "structure_is_from": "the Materials Project"}, {"formula": "Ta", "space_group": "P-42_1m", "share_of_atoms": 0.25, "formation_energy_eV_per_atom": -0.01, "lies_below_the_elements_reference": true, "structure_is_from": "the Materials Project"}], "energy_above_that_mixture_meV_per_atom": 114}, "structure": {"cell": {"a": 2.806, "c": 7.976}, "sites": [["Ti", "1a", 0, 0, 0], ["Ta", "1b", 0.5, 0.5, 0.2837], ["Zn", "1a", 0, 0, 0.5363], ["Zn", "1b", 0.5, 0.5, 0.7529]], "relaxed_in": "r²SCAN", "before_relaxation": {"source": "a calculated one from the Alexandria database", "space_group": "P4mm", "cell": {"a": 2.837, "c": 7.964}, "sites": [["Ti", "1a", 0, 0, 0], ["Ta", "1b", 0.5, 0.5, 0.2783], ["Zn", "1a", 0, 0, 0.5329], ["Zn", "1b", 0.5, 0.5, 0.7524]]}}, "notes_on_the_results": {"notes": ["The magnetic order is undecided, since the lowest states are too close to rank with confidence."]}, "run_times": {"relaxation_and_ground_state": ["The learned potential PET-MAD, first guess at the structure, which DFT may not use (4 atoms): 12 s on 4 vCPUs (AMD EPYC).", "r²SCAN single point, 10 runs: from 8 s (4 atoms, 128 k-points, spin-polarised) to 45 s (8 atoms, 384 k-points, spin-polarised, light settings) on 4 vCPUs (Intel Xeon), summing to 3.6 min.", "r²SCAN single point, 5 runs (spin-polarised): from 10 s (16 atoms, 192 k-points, light settings) to 2.7 min (16 atoms, 864 k-points) on 16 vCPUs, summing to 4.5 min.", "r²SCAN relaxation (4 atoms, 588 k-points, spin-polarised, 6 steps): 31 s on 4 vCPUs (Intel Xeon).", "r²SCAN relaxation, 4 runs (spin-polarised, 6 steps): from 23 s (16 atoms, 168 k-points) to 91 s (16 atoms, 864 k-points) on 16 vCPUs, summing to 2.9 min.", "r²SCAN single point, 2 runs (8 atoms, spin-polarised, light settings): 2.4 min (384 k-points) and 2.8 min (400 k-points) on 4 vCPUs (Intel Xeon).", "r²SCAN single point with band energies (4 atoms, 3,456 k-points, bands at 313 k-points, spin-polarised): 22 s on 16 vCPUs (Intel Xeon).", "r²SCAN single point with density of states (4 atoms, 2,000 k-points, spin-polarised): 35 s on 4 vCPUs (Intel Xeon).", "r²SCAN+SOC single point with density of states (4 atoms, 2,000 k-points): 28 s on 16 vCPUs (Intel Xeon).", "Together these used 2.9 vCPU-hours."]}}